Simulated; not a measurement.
{"material": "Pnma YScO₃(110) on P6₃/mmc Ru(10-11)", "what": "A dielectric film's permittivity, and the inverse capacitance of its ideal interface, calculated in r²SCAN+rVV10", "check_against_measurements": "The interface capacitance from this method failed its check against measurements, so it is only an ideal, abrupt interface's and shouldn't be taken for a real device's. On six measured capacitors it did worse than guessing, being about 60 m²/F too low for two of amorphous Al₂O₃, for which sapphire stood in, and from 7 too low to 9 too high for the others. The permittivities were far better than guessing, but also missed the bars that were set beforehand: the static one through a few crystals with soft modes, and the electronic one narrowly.", "cell": {"method": "Both lattices are from r²SCAN+rVV10 in VASP, and the electrode is strained to fit the film. This is the pair's smallest fit, whose faces needn't be those that would grow. The learned potential PET-MAD, with D3's dispersion, relaxed 32 placings and chose the endings and how the two lie. r²SCAN+rVV10 in our DFT code then relaxed the stack to 0.01 eV/Å, within any symmetry that it nearly had, and with the electrode's last 3 Å held where that potential left it. The DFT runs have no spin. It wasn't searched for unstable modes, and nothing tests whether the two would react.", "film": {"bulk_lattice_lengths_A": [5.715, 7.888, 5.417], "atoms": 100, "thickness_between_outer_atoms_A": 22.9, "plane_at_the_interface_before_relaxing": "1 O and 1 Y"}, "electrode": {"bulk_lattice_lengths_A": [2.699, 2.699, 4.267], "atoms": 40, "thickness_between_outer_atoms_A": 8.5, "plane_at_the_interface_before_relaxing": "8 Ru", "strain_in_the_plane": "+0.3% and +0.1%"}, "shortest_distance_across": "2.01 Å, from the electrode's Ru to the film's O"}, "definitions": "The permittivity is along the film's normal. For a film of thickness t, 1/C per area is t/(ε ε₀) plus this one interface's inverse capacitance, and a capacitor's other interface adds its own. t counts from where the film would begin if all its atoms had the density of its middle, and each Å by which that plane is moved into the film adds 11.29/ε m²/F. A negative value only means that the film acts thinner than t. The added oxide thickness is the same quantity in Å of SiO₂. The electrode's imperfect screening is included. A small part of that, the Fermi level's rise within its bands, was worked out from its levels outside the program. Here t counts from 1.37 Å above the electrode's highest atom. Our DFT code's own output counts t from the input's dielectric_boundary, midway between the two sides, and lacks that small part, so it prints another value.", "with_relaxed_ions": {"method": "r²SCAN+rVV10, on 5×3 k-points with 0.15 eV of Gaussian smearing. A charged sheet over the film draws in 3×10¹² electrons per cm², and the values come from a straight line through the potential's change in the film. The ions relax in its field, at 0 K, with the film free along its normal and in shear but clamped in its plane. Constant forces cancel those that the first relaxation left.", "program": "Our DFT code (PAW, 500 eV)", "known_error": "The permittivity was a median of 4% from measurements at room temperature, on 39 crystals, but four of the five measured above 30 came out 18 to 110% too high. The inverse capacitance failed its check, and in trials on about 40 stacks a thicker film, a tighter relaxation or an electrode's finer k-mesh moved it by up to 0.8 m²/F, but for one that then fell into another structure.", "errors_from_the_lines_bend_and_any_leak_alone": {"permittivity": 0.2, "inverse_capacitance_m2_per_F": 0.06}, "static_permittivity": 24.2, "inverse_interface_capacitance_m2_per_F": 0.9, "added_oxide_thickness_A": 0.3}, "with_frozen_ions": {"method": "r²SCAN+rVV10, on 5×3 k-points with 0.15 eV of Gaussian smearing. A charged sheet over the film draws in 3×10¹² electrons per cm², and the values come from a straight line through the potential's change in the film. The ions are frozen.", "program": "Our DFT code (PAW, 500 eV)", "known_error": "The permittivity was 5% too high on average, against 36 measured crystals. This inverse capacitance wasn't compared with measurements. A k-mesh twice as fine moved it by up to 0.3 m²/F on ten electrodes. VASP repeated it within 0.5 on five of the six stacks that had a value in both codes.", "errors_from_the_lines_bend_and_any_leak_alone": {"permittivity": 0.005, "inverse_capacitance_m2_per_F": 0.04}, "electronic_permittivity": 4.36, "inverse_interface_capacitance_m2_per_F": 0.5, "added_oxide_thickness_A": 0.2}, "bulk_crystal": {"method": "The dielectric response of the film's bulk crystal in r²SCAN+rVV10, along the film's normal, at 0 K and in a fixed cell", "program": "our DFT code", "known_error": "Against measurements, the electronic value was 5% too high on average (41 crystals). The static one was a median of 5% off (43), but up to 60% too high where a mode is soft, and over three times too high in rutile.", "warnings": ["Some of these results are doubtful; see the notes after them."], "pressure_at_this_lattice_GPa": -0.9, "static_permittivity": 24.8, "electronic_permittivity": 4.36, "notes_on_the_results": {"warnings": ["The static dielectric tensor may be off by 0.1% because a polar mode is soft. Rerun with .accuracy('high') and without any SCF tolerance, then compare the two tensors."]}}, "structure": {"about": "As relaxed above. The first 100 atoms are the film's.", "cell_in_the_plane_A": [[5.417, 0.0], [0.0, 9.741]], "symbols": "Y O O O Sc Sc O Y O O O O Y O Sc Sc O Y O O O O Y O Sc Sc O Y O O O O Y O Sc Sc O Y O O O O Y O Sc Sc O Y O O O O Y O Sc Sc O Y O O O O Y O Sc Sc O Y O O O O Y O Sc Sc O Y O O O O Y O Sc Sc O Y O O O O Y O Sc Sc O O O Y Ru Ru Ru Ru Ru Ru Ru Ru Ru Ru Ru Ru Ru Ru Ru Ru Ru Ru Ru Ru Ru Ru Ru Ru Ru Ru Ru Ru Ru Ru Ru Ru Ru Ru Ru Ru Ru Ru Ru Ru", "positions_A": "5.36 3.97 38.85; 0.89 2.01 38.79; 3.28 3.75 38.69; 4.71 6.09 38.35; 2.90 5.55 37.69; 0.11 0.61 37.67; 1.12 4.40 37.10; 2.52 2.53 36.97; 2.07 7.23 36.95; 4.61 8.88 36.59; 1.68 0.47 36.53; 4.69 2.02 36.48; 5.45 6.81 36.38; 3.75 4.83 36.02; 5.43 3.78 35.38; 2.79 8.66 35.65; 1.66 2.69 34.88; 0.15 0.65 34.62; 0.71 5.55 34.57; 3.75 7.22 34.38; 1.12 8.40 34.32; 3.44 0.33 34.12; 2.82 5.21 33.98; 4.39 3.20 33.73; 2.73 2.09 33.18; 0.02 6.99 33.20; 1.08 0.97 32.61; 2.64 8.75 32.41; 2.03 3.87 32.27; 4.41 5.53 32.07; 1.72 6.72 32.02; 4.75 8.38 31.79; 5.33 3.50 31.70; 3.79 1.51 31.47; 0.04 0.41 30.89; 2.73 5.29 30.86; 1.71 9.06 30.32; 0.12 7.10 30.03; 0.74 2.20 29.98; 3.77 3.83 29.77; 1.05 5.07 29.68; 3.43 6.69 29.46; 2.86 1.80 29.45; 4.42 9.55 29.16; 2.73 8.48 28.59; 0.03 3.61 28.56; 1.05 7.41 27.99; 2.64 5.44 27.70; 2.03 0.53 27.69; 4.41 2.15 27.48; 1.70 3.41 27.35; 4.75 5.02 27.15; 5.34 0.12 27.14; 3.76 7.88 26.85; 0.02 6.81 26.25; 2.73 1.94 26.28; 1.72 5.75 25.67; 0.13 3.75 25.40; 0.72 8.60 25.38; 3.74 0.48 25.16; 1.05 1.72 25.07; 3.44 3.34 24.85; 2.83 8.18 24.83; 4.42 6.21 24.53; 2.75 5.14 23.94; 0.00 0.26 23.96; 1.08 4.03 23.38; 2.61 2.04 23.13; 2.02 6.91 23.06; 4.39 8.54 22.88; 1.67 9.77 22.75; 4.72 1.66 22.54; 5.33 6.53 22.45; 3.78 4.61 22.21; 0.01 3.48 21.68; 2.73 8.31 21.68; 1.64 2.34 21.09; 0.16 0.38 20.77; 0.75 5.23 20.72; 3.84 6.92 20.53; 1.08 8.12 20.43; 3.43 9.76 20.34; 2.87 4.94 20.14; 4.37 2.93 19.98; 2.78 1.78 19.52; 0.09 6.64 19.20; 1.20 0.74 18.64; 2.72 8.48 18.55; 2.06 3.48 18.22; 4.40 5.15 18.31; 1.94 6.37 18.33; 4.78 8.09 17.95; 5.29 3.10 17.95; 4.01 1.10 17.92; 0.06 9.66 17.00; 2.86 5.13 17.01; 2.00 9.09 16.50; 0.49 1.90 15.99; 3.83 3.52 16.28; 2.59 1.68 16.42; 0.68 6.25 6.00; 0.69 8.90 6.29; 4.75 7.34 7.95; 4.75 0.23 8.26; 0.69 8.49 10.00; 4.75 6.26 10.34; 4.77 9.60 12.03; 0.70 7.39 12.42; 4.76 5.88 14.06; 4.71 8.48 14.32; 2.04 1.38 6.00; 2.04 4.03 6.29; 0.68 2.47 7.95; 0.69 5.10 8.26; 2.04 3.62 10.01; 0.69 1.37 10.33; 0.68 4.77 12.05; 2.03 2.55 12.41; 0.63 0.98 14.06; 0.70 3.63 14.40; 3.39 6.25 6.00; 3.39 8.90 6.29; 2.04 7.34 7.95; 2.04 0.23 8.26; 3.39 8.48 9.99; 2.03 6.25 10.35; 2.01 9.62 12.09; 3.38 7.39 12.40; 2.06 5.86 14.08; 2.02 8.46 14.51; 4.75 1.38 6.00; 4.75 4.03 6.29; 3.39 2.47 7.95; 3.39 5.10 8.26; 4.75 3.62 10.00; 3.39 1.38 10.35; 3.40 4.79 12.05; 4.76 2.55 12.38; 3.42 0.95 13.92; 3.44 3.64 14.31"}, "run_times": ["structure search with the learned potential PET-MAD and D3 (140 atoms): 287 s on 16 vCPUs (AMD EPYC).", "r²SCAN+rVV10 relaxation of the stack in our DFT code (140 atoms): 725 s on 16 vCPUs (AMD EPYC).", "r²SCAN+rVV10 gating of the stack with frozen ions in our DFT code (140 atoms): 648 s on 32 vCPUs (AMD EPYC).", "r²SCAN+rVV10 gating of the stack with relaxed ions in our DFT code (140 atoms): 1,736 s on 60 vCPUs (Intel Xeon).", "r²SCAN+rVV10 dielectric response of the bulk crystal in our DFT code (20 atoms): 73 s on 16 vCPUs (AMD EPYC)."]}